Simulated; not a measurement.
{"formula": "NaMn2Mo2O10H3", "space_group": "C2/m", "property": "electric field gradients and quadrupole couplings", "method": {"name": "r²SCAN+U (U = 1.7 eV on Mn and 2.7 eV on Mo)", "program": "dft", "known_error": "In our tests on 74 crystals, none a known magnet or with a U, 83 quadrupole couplings lay typically 10% from the measured ones, but small ones can be far off, and in four salts with nearly degenerate d orbitals Fe's Mössbauer splittings were mostly 1.6 to 3 times too large."}, "notes": ["The gradients are for atoms at rest. Vzz is the tensor's principal value of largest size. A coupling is the size of eQVzz/h, for the isotope's tabulated quadrupole moment Q (Stone, IAEA, INDC(NDS)-0833, 2021). A site's number counts its element's sites in the structure's order.", "The gradients are those of the magnetic state, whose order, uneven filling of the orbitals or slight distortion can give a site a gradient or an asymmetry that the structure's symmetry forbids. Where it makes a site's atoms differ, the largest is given. An NQR line leaves out the hyperfine field of that order, which would split it.", "Our tests had no ²H. Where water or a CH₃, NH₃ or NH₄ group turns, a measured coupling is an average, and can be far smaller.", "The remaining notes are on the crystal's structure and ground state.", "In our tests on oxides of divalent Mn or Ni, the gap in r²SCAN with a U was mostly too narrow, by up to 1.8 eV.", "r²SCAN+U can choose the wrong magnetic order, or give one to a crystal that really has none."], "caution": "Some of these results are doubtful; see the notes after them.", "structure": {"cell": {"a": 9.473, "b": 6.529, "c": 7.679, "beta": 115.97}, "sites": [["Na", "2a", 0, 0, 0], ["Mn", "4f", 0.25, 0.25, 0.5], ["Mo", "4i", 0.4149, 0, 0.2057], ["O", "4i", 0.142, 0, 0.5825], ["O", "4i", 0.2573, 0, 0.9774], ["O", "4i", 0.3306, 0, 0.3778], ["O", "8j", 0.0337, 0.2804, 0.2353], ["H", "2c", 0, 0, 0.5], ["H", "4i", 0.1737, 0, 0.7223]], "relaxed_in": "r²SCAN+U (U = 1.7 eV on Mn and 2.7 eV on Mo)", "starting_structure": "a calculated one from the Materials Project"}, "values": {"sites": {"Na": {"Vzz_1e21_V_per_m2": 0.87, "asymmetry": 0.32, "Vzz_axis": "at 69° to its shortest bond (to O)", "isotope": "23Na", "quadrupole_coupling_size_MHz": 2.18, "highest_NQR_line_MHz": 1.11}, "Mn": {"Vzz_1e21_V_per_m2": -2.68, "asymmetry": 0.62, "isotope": "55Mn", "quadrupole_coupling_size_MHz": 21.4, "highest_NQR_line_MHz": 6.03}, "Mo": {"Vzz_1e21_V_per_m2": -3.48, "asymmetry": 0.65, "isotope": "95Mo", "quadrupole_coupling_size_MHz": 1.85, "highest_NQR_line_MHz": 0.519}, "O1": {"Vzz_1e21_V_per_m2": 8.99, "asymmetry": 0.55, "isotope": "17O", "quadrupole_coupling_size_MHz": 5.57, "highest_NQR_line_MHz": 1.58}, "O2": {"Vzz_1e21_V_per_m2": 1.65, "asymmetry": 0.77, "isotope": "17O", "quadrupole_coupling_size_MHz": 1.02, "highest_NQR_line_MHz": 0.281}, "O3": {"Vzz_1e21_V_per_m2": -3.69, "asymmetry": 0.73, "isotope": "17O", "quadrupole_coupling_size_MHz": 2.28, "highest_NQR_line_MHz": 0.632}, "O4": {"Vzz_1e21_V_per_m2": 2.5, "asymmetry": 0.39, "isotope": "17O", "quadrupole_coupling_size_MHz": 1.55, "highest_NQR_line_MHz": 0.451}, "H1": {"Vzz_1e21_V_per_m2": -0.26, "asymmetry": 1.0, "isotope": "2H", "quadrupole_coupling_size_MHz": 0.018, "highest_NQR_line_MHz": 0.018}, "H2": {"Vzz_1e21_V_per_m2": 3.49, "asymmetry": 0.03, "isotope": "2H", "quadrupole_coupling_size_MHz": 0.241, "highest_NQR_line_MHz": 0.183}}}, "ground_state": {"method": "r²SCAN+U", "program": "dft", "energy_above_hull_meV_per_atom": 0, "magnetic_order": "antiferromagnetic"}, "notes_on_the_results": {"notes": ["Where the asymmetry is near 1, Vzz's sign and axis say little."]}, "run_times": {"this_property": ["r²SCAN+U single point with electric field gradients (36 atoms, 96 k-points, spin-polarised): 39 s on 16 vCPUs (Intel Xeon)."]}}